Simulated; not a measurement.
{"formula": "Rb3Np3VS8", "space_group": "R-3m", "property": "effective masses", "method": {"name": "r²SCAN+rVV10 without spin–orbit coupling or phonons, as the bare bands' conductivity masses, averaged over each edge's carriers at 300 K", "program": "The DFT code and BoltzTraP2 26.3.1"}, "notes": ["A carrier's mass is the harmonic mean over directions.", "The distance to the next band is the least at one k-point, among the states within 0.1 eV of the edge.", "The masses are averaged over magnetic domains.", "A density-of-states mass is that of one band with both spins which would hold as many carriers.", "The moments are held in their order, which a real crystal may have lost at 300 K. Another order, even of nearly the same energy, can halve or double a heavy mass.", "Values are capped at 50 mₑ. A heavier mass is only rough, and the interpolation's noise can make it far too light.", "In reality an actinide's 5f bands are much changed by spin–orbit coupling and by correlation, which are left out, so the figures for any edge that is made of them are only a rough guide.", "Coordinates of k are in the reciprocal axes of the conventional cell.", "The remaining notes are on the crystal's structure and ground state.", "A partly filled 5f shell has several states in r²SCAN, and a calculation can end in one that is up to 0.1 eV per atom above the lowest, with another gap and another ranking of the magnetic orders.", "The ground state's moments on neptunium are the spins alone, without the orbital moments that spin–orbit coupling brings. The real moments on neptunium, and their order, may be quite different, or they may vanish.", "r²SCAN puts the filled 5f levels of neptunium too high and the empty ones too low, so the real gap may be much wider than r²SCAN's.", "The ground state's two gaps alone don't show whether spin–orbit coupling has inverted the bands.", "With spin–orbit coupling a gap in r²SCAN+rVV10 is usually too narrow, unless the bands are inverted, so it needn't be nearer the real one than the gap without.", "r²SCAN+rVV10 can choose the wrong magnetic order, or give one to a crystal that really has none."], "caution": "Some of these results are doubtful; see the notes after them.", "values": {"electron_mass_mₑ": 3.6, "electron_masses_by_direction_mₑ": {"in the ab plane": 2.4, "along c": "over 50"}, "electron_density_of_states_mass_mₑ": 4.1, "effective_density_of_conduction_states_at_300_K_per_cm3": 2.1e+20, "conduction_bottom_at": "zone-boundary point k = (0.5, 0, 0.5)", "distance_to_the_next_conduction_band_of_its_spin_eV": 0.0, "distance_to_the_conduction_bottom_of_the_other_spin_eV": 0.9, "hole_mass_mₑ": 5.6, "hole_masses_by_direction_mₑ": {"in the ab plane": 3.9, "along c": 43}, "hole_density_of_states_mass_mₑ": 5.3, "effective_density_of_valence_states_at_300_K_per_cm3": 3.1e+20, "valence_top_at": "zone-boundary point k = (0, 0.5, 1)", "distance_to_the_next_valence_band_of_its_spin_eV": 0.0, "distance_to_the_valence_top_of_the_other_spin_eV": 1.69}, "structure": {"cell": {"a": 7.919, "c": 23.248}, "sites": [["Rb", "9d", 0.5, 0, 0.5], ["Np", "9e", 0.5, 0, 0], ["V", "3a", 0, 0, 0], ["S", "6c", 0, 0, 0.2673], ["S", "18h", 0.159, 0.841, 0.0608]], "relaxed_in": "r²SCAN+rVV10", "starting_structure": "a calculated one from the Alexandria database"}, "ground_state": {"method": "r²SCAN+rVV10", "program": "dft", "energy_above_hull_meV_per_atom": 47, "magnetic_order": "ferromagnetic", "kind_of_order_is_decided_in_this_method": false}, "notes_on_the_results": {"notes": ["Spin–orbit coupling, which is left out, takes much of r²SCAN+rVV10's gap, so the real masses may be far from these, and even several times lighter.", "Electrons, whose edge lies at the zone-boundary point k = (0.5, 0, 0.5): 2.43 mₑ in the ab plane and 230 along c, with a harmonic mean of 3.63. Their density-of-states mass, that of one band with both spins which would hold as many carriers as all their valleys do, is 4.10 mₑ. At the edge's own wavevector, the next band of its spin lies 0.06 eV higher. Among the states within 0.1 eV of the edge, that vertical distance falls to zero. The other spin's edge lies about 0.90 eV higher.", "The gap of these bands, 0.32 eV, is well under HSE06's, 1.17, so their edges may be other states than the real ones, or have other shapes.", "The real crystal may be a metal, without these band edges.", "The remaining notes are on the crystal's structure and ground state.", "The magnetic order is undecided, since an order that lay near or below parallel spins in rougher runs has no final run on this structure.", "A distortion to a lower symmetry strains the crystal by up to 0.4% and shifts atoms by up to 0.04 Å, which is averaged out in the structure that is given."], "on_the_method": {"known_error": "We have no test on magnets or on bands as narrow as its electrons' and holes', whose masses depend strongly on the functional, and whose real carriers often hop as small polarons."}}, "run_times": {"this_property": ["r²SCAN+rVV10 single point with band energies, 6 runs (15 atoms, 320 k-points, spin-polarised): from 11 min (bands at 320 k-points) to 18 min (bands at 271 k-points) on 16 vCPUs, summing to 80 min.", "BoltzTraP2, band interpolation and Boltzmann transport (15 atoms, 12 bands, 565 irreducible k-points): 20 s on 4 vCPUs (Intel Xeon).", "Together these used 21 vCPU-hours."]}}